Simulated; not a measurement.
{"formula": "SrMo4O12", "space_group": "Im-3m", "property": "band gap", "method": {"name": "HSE06, without phonons or spin–orbit coupling", "program": "dft", "known_error": "In our tests HSE06 left no gap in two magnets that are measured to have one of about 1 eV or more."}, "notes": ["The calculation keeps the crystal's symmetry, so it could miss a gap that needs orbitals or charges to order, or atoms to pair.", "The remaining notes are on the crystal's structure and ground state.", "r²SCAN+U can choose the wrong magnetic order, or give one to a crystal that really has none."], "caution": "Some of these results are doubtful; see the notes after them.", "structure": {"cell": {"a": 7.673}, "sites": [["Sr", "2a", 0, 0, 0], ["Mo", "8c", 0.25, 0.25, 0.25], ["O", "24h", 0, 0.2464, 0.2464]], "relaxed_in": "r²SCAN+U (U = 2.7 eV on Mo)", "starting_structure": "a calculated one from the Alexandria database"}, "values": {"band_gap_eV": 0.0}, "ground_state": {"method": "r²SCAN+U", "program": "dft", "energy_above_hull_meV_per_atom": 91, "band_gap_eV": 0.0, "magnetic_order": "ferromagnetic", "kind_of_order_is_decided_in_this_method": false}, "notes_on_the_results": {"notes": ["Neither spin has a gap at the Fermi level in HSE06.", "HSE06's run for the gap ends with other moments than the ground state's: the net moment per formula unit goes from 0.51 to 0.11 μB.", "The remaining notes are on the crystal's structure and ground state.", "The crystal comes out as a metal with its U, which suits insulators: a U favours moments, and an order of charges or orbitals that would open a gap can be missed."]}, "run_times": {"this_property": ["HSE06 single point with band energies, 2 runs (17 atoms, 4×4×4 k-mesh, bands at 2 k-points, spin-polarised): 51 to 92 s each on 16 vCPUs.", "PBEsol+U single point, 4 runs (17 atoms, 3×3×3 k-mesh, spin-polarised): 6 to 21 s each on 4 vCPUs (Intel Xeon), summing to 40 s.", "PBEsol+U search for the lowest filling of the orbitals (17 atoms, 3×3×3 k-mesh, spin-polarised, light settings): 17 s on 4 vCPUs (Intel Xeon 6975P-C).", "Together these used 42 vCPU-minutes."]}}